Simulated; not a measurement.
{"material": "Hf₃Ge₂ on InAlAs₂(110)", "family": "metallic compounds on III–V and II–VI semiconductors", "design": {"semiconductor": "InAlAs2", "face": "(110)", "contact": "Hf3Ge2"}, "name": "Hf₃Ge₂ on InAlAs₂(110)", "semiconductor": "InAlAs2", "semiconductor_face": "(110)", "contact": "Hf3Ge2", "contact_structure": "U₃Si₂ type", "contact_space_group": "P4/mbm", "spin": "none, so any magnetic order is left out", "terminating_element": null, "segregated_element": null, "method": "Periodic cells of alternating semiconductor and contact, each with two interfaces and its own orientation of the contact, which takes the strain. The learned potential PET-MAD chose each cell's endings and arrangement. Our DFT code then relaxed all but the semiconductor's middle in r²SCAN (PAW, 480 eV). A barrier joins r²SCAN's Fermi level to the bulk's HSE06 band edges through the electrostatic potential in that middle, with spin–orbit coupling in the valence edge. It and the interface energy are means of the cell's two interfaces. The interface energy is against the bulk semiconductor and the strained contact, whose strain energy is the learned potential's, at the chemical potentials given, which are in the middle of any range that is left free, and against the pure element for any added atoms. That with no reservoir has each cell at the potentials that favour it least, of those that the two crystals allow with the difference between the two mixed elements held as given. A relaxation has settled once its forces are under 0.12 eV/Å and the next step promises under 0.03 eV, or once they are under 0.35 eV/Å and two steps have gained under 0.03 eV.", "check_against_measurements": {"summary": "This method failed its comparison with measurements on such contacts. Against 47 published barriers of cleanly laid contacts on III–V crystals, nearly all pure metals and two on an antimony-covered face, it was 0.30 eV off (root mean square), and 0.19 eV too low on average. The difference between two contacts on one crystal was 0.22 eV off, which is worse than the 0.17 eV of predicting none, though the difference between two semiconductors under one metal did beat that. These compounds, the ordered alloys and interface energies are unchecked. So these values are this method's, and aren't known to be a real contact's.", "properties": {}}, "notes": ["with one cell, the barrier is that of the arrangement found, and another search could give a different one", "arsenic's chemical potential is against its layers as r²SCAN relaxed them, which lie much further apart than in grey arsenic", "every interface is clean and at 0 K; the search lets the outer 3 to 4 Å of each crystal mix, which for a reactive metal can take up most or all of the contact, as that may be only 11 Å thick", "the search is short and can miss the lowest arrangement, and the barriers have no image lowering or band bending", "the k-mesh is shifted to leave out the zone's centre, so states at a band's very edge aren't sampled; a negative barrier means that the Fermi level lies in the band, and its size is rough", "VASP supplied the band edges' small steps from the k-mesh to the true extrema, and the spin–orbit shift", "the two mixed elements' chemical potentials differ as the energies of formation of InAs and AlAs do, or as nearly as the contact allows", "InAlAs₂ is an ordered crystal, which stands for the alloy with equal parts"], "electron_barrier_eV": 0.62, "hole_barrier_eV": 0.74, "hse06_band_gap_eV": 1.36, "interface_energy_J_per_m2": 1.08, "interface_energy_with_no_reservoir_J_per_m2": 1.47, "values_are": "means over the cells", "cells_without_a_result": 0, "barrier_standard_error_eV": 0.14, "barrier_standard_error_is": "from the 0.14 eV by which such a contact's cells usually scatter", "chemical_potentials_against_the_elements_eV": {"In": -0.37, "Al": -0.85, "As": -0.37, "Hf": -0.63, "Ge": -0.95}, "cells": [{"contact_face": "(110)", "contact_strains_percent": [1.3, -2.5], "area_angstrom2": 73.6, "formula": "Al18As39Ge24Hf41In20", "electron_barrier_eV": 0.62, "hole_barrier_eV": 0.74, "interface_energy_J_per_m2": 1.08, "rough_electron_barriers_at_the_semiconductors_upper_and_lower_faces_from_the_field_in_its_middle_eV": [0.72, 0.52], "k_mesh": [4, 4, 1], "largest_force_eV_per_angstrom": 0.054, "relaxation_settled": true, "thickest_mixed_layer_angstrom": 0.0, "contact_atoms": 65, "contact_atoms_over_3.6_angstrom_from_the_semiconductors": 47, "structure_from_the_learned_potential": {"lattice_angstrom": [[4.156, 5.901, 0.0], [-8.311, 5.901, 0.0], [0.707, -3.651, 43.013]], "species": ["Hf", "Hf", "Hf", "Hf", "Ge", "Ge", "Ge", "Ge", "Ge", "Ge", "Hf", "Hf", "Hf", "Hf", "Hf", "Hf", "In", "As", "In", "In", "As", "As", "In", "Al", "As", "As", "Al", "Al", "As", "As", "As", "As", "In", "In", "In", "Al", "Al", "Al", "As", "As", "As", "As", "As", "As", "In", "In", "In", "Al", "As", "Al", "As", "Al", "As", "As", "As", "As", "In", "In", "In", "Al", "As", "Al", "As", "Al", "As", "As", "As", "As", "In", "In", "In", "Al", "As", "Al", "As", "Al", "As", "As", "As", "As", "In", "In", "In", "Al", "Al", "As", "Al", "As", "As", "As", "As", "In", "As", "Hf", "Hf", "Hf", "Hf", "Hf", "Hf", "Hf", "Ge", "Ge", "Hf", "Ge", "Ge", "Ge", "Hf", "Ge", "Hf", "Hf", "Ge", "Ge", "Hf", "Hf", "Hf", "Hf", "Hf", "Hf", "Hf", "Hf", "Ge", "Ge", "Ge", "Ge", "Ge", "Ge", "Hf", "Hf", "Hf", "Hf", "Ge", "Ge", "Hf", "Hf", "Hf", "Hf", "Hf", "Hf", "Hf", "Hf", "Ge", "Ge"], "cartesian_positions_angstrom": [[-5.466, 8.367, -18.146], [2.144, 7.418, -18.117], [0.026, 4.473, -18.112], [-3.423, 11.364, -18.095], [-0.578, 7.143, -18.062], [-2.767, 8.707, -18.055], [-2.679, 4.165, -18.031], [-4.88, 5.711, -18.01], [2.422, 4.889, -16.791], [0.5, 2.087, -16.714], [-2.741, 6.427, -16.419], [-0.634, 9.367, -16.313], [-3.877, 9.431, -15.608], [0.385, 6.296, -15.61], [-1.523, 3.703, -15.52], [-5.937, 6.276, -15.415], [3.294, 6.634, -14.787], [-3.767, 5.139, -14.172], [-1.892, 7.81, -13.948], [-6.259, 8.882, -13.838], [0.025, 4.639, -13.512], [-3.43, 10.827, -13.472], [-3.094, 2.41, -13.422], [-4.174, 5.943, -11.584], [-6.16, 7.431, -11.514], [-2.052, 7.164, -11.408], [-8.196, 6.044, -11.365], [-0.03, 5.712, -11.301], [1.999, 7.156, -11.271], [-4.17, 4.578, -9.474], [-4.126, 10.522, -9.349], [-0.009, 4.437, -9.242], [-2.082, 8.882, -9.386], [-6.155, 8.868, -9.337], [-2.141, 2.935, -9.279], [-4.152, 5.884, -7.308], [-0.02, 5.893, -7.25], [-4.137, 11.823, -7.249], [-2.085, 7.258, -7.31], [-6.205, 7.249, -7.277], [2.061, 7.219, -7.237], [-4.156, 4.554, -5.194], [-4.156, 10.455, -5.194], [0.0, 4.554, -5.194], [-2.078, 8.852, -5.194], [2.078, 2.951, -5.194], [-2.078, 2.951, -5.194], [-4.156, 5.901, -3.117], [-2.078, 7.249, -3.117], [4.156, 5.901, -3.117], [-6.233, 7.249, -3.117], [0.0, 5.901, -3.117], [2.078, 7.249, -3.117], [-4.156, 4.554, -1.039], [-4.156, 10.455, -1.039], [0.0, 4.554, -1.039], [-2.078, 8.852, -1.039], [2.078, 2.951, -1.039], [-2.078, 2.951, -1.039], [-4.156, 5.901, 1.039], [-2.078, 7.249, 1.039], [4.156, 5.901, 1.039], [-6.233, 7.249, 1.039], [0.0, 5.901, 1.039], [2.078, 7.249, 1.039], [-4.156, 4.554, 3.117], [-4.156, 10.455, 3.117], [0.0, 4.554, 3.117], [-2.078, 8.852, 3.117], [-6.233, 8.852, 3.117], [-2.078, 2.951, 3.117], [-4.156, 5.901, 5.194], [-2.078, 7.249, 5.194], [4.156, 5.901, 5.194], [-6.233, 7.249, 5.194], [0.0, 5.901, 5.194], [2.078, 7.249, 5.194], [-4.021, 4.421, 7.176], [-4.151, 10.456, 7.198], [-0.081, 4.594, 7.308], [-2.044, 8.858, 7.311], [-6.288, 8.93, 7.255], [-1.886, 2.59, 7.596], [-4.382, 6.032, 8.99], [3.593, 6.26, 8.93], [-2.238, 7.245, 9.546], [-0.219, 5.754, 9.506], [-6.658, 7.296, 9.487], [-5.842, 10.31, 10.207], [-4.362, 4.266, 10.576], [1.088, 7.141, 11.212], [-3.892, 8.806, 11.214], [-0.933, 4.162, 11.232], [-6.25, 5.778, 11.614], [-7.078, 8.766, 12.139], [-2.974, 5.829, 12.201], [-5.163, 11.606, 12.372], [-1.068, 8.525, 12.274], [-2.034, 2.758, 13.164], [0.071, 5.708, 13.259], [-5.044, 7.305, 13.42], [-3.084, 10.09, 13.55], [-7.537, 6.718, 14.801], [-2.11, 5.029, 14.821], [0.138, 3.435, 14.813], [2.22, 6.42, 14.881], [-4.793, 4.765, 14.826], [-0.014, 8.015, 14.851], [-5.487, 9.661, 14.901], [-2.702, 7.68, 14.919], [-5.151, 7.18, 16.191], [-3.039, 10.181, 16.21], [0.051, 5.722, 16.53], [-2.015, 2.783, 16.516], [-3.065, 5.711, 17.364], [-0.971, 8.692, 17.375], [-7.223, 8.667, 17.36], [-5.124, 11.64, 17.383], [-4.095, 8.675, 18.207], [-6.169, 5.732, 18.24], [-0.979, 4.249, 18.557], [1.1, 7.206, 18.552], [-6.241, 8.0, 19.895], [-4.166, 10.941, 19.901], [-4.021, 6.416, 19.898], [-1.948, 9.361, 19.902], [1.442, 4.751, 19.895], [-0.632, 1.796, 19.899], [-1.319, 6.707, 19.9], [-3.4, 3.758, 19.901], [-0.976, 4.251, 21.243], [1.103, 7.205, 21.242], [-4.096, 8.681, 21.572], [-6.172, 5.727, 21.575], [-7.211, 8.695, 22.415], [-5.149, 11.626, 22.428], [-3.042, 5.73, 22.415], [-0.975, 8.663, 22.432], [0.066, 5.732, 23.281], [-2.025, 2.78, 23.283], [-5.134, 7.205, 23.587], [-3.054, 10.154, 23.595]]}, "structure_relaxed_in_r2scan": {"lattice_angstrom": [[4.156, 5.901, 0.0], [-8.311, 5.901, 0.0], [0.718, -3.645, 43.066]], "species": ["Hf", "Hf", "Hf", "Hf", "Ge", "Ge", "Ge", "Ge", "Ge", "Ge", "Hf", "Hf", "Hf", "Hf", "Hf", "Hf", "In", "As", "In", "In", "As", "As", "In", "Al", "As", "As", "Al", "Al", "As", "As", "As", "As", "In", "In", "In", "Al", "Al", "Al", "As", "As", "As", "As", "As", "As", "In", "In", "In", "Al", "As", "Al", "As", "Al", "As", "As", "As", "As", "In", "In", "In", "Al", "As", "Al", "As", "Al", "As", "As", "As", "As", "In", "In", "In", "Al", "As", "Al", "As", "Al", "As", "As", "As", "As", "In", "In", "In", "Al", "Al", "As", "Al", "As", "As", "As", "As", "In", "As", "Hf", "Hf", "Hf", "Hf", "Hf", "Hf", "Hf", "Ge", "Ge", "Hf", "Ge", "Ge", "Ge", "Hf", "Ge", "Hf", "Hf", "Ge", "Ge", "Hf", "Hf", "Hf", "Hf", "Hf", "Hf", "Hf", "Hf", "Ge", "Ge", "Ge", "Ge", "Ge", "Ge", "Hf", "Hf", "Hf", "Hf", "Ge", "Ge", "Hf", "Hf", "Hf", "Hf", "Hf", "Hf", "Hf", "Hf", "Ge", "Ge"], "cartesian_positions_angstrom": [[-5.433, 8.311, -18.129], [2.118, 7.409, -18.101], [0.021, 4.443, -18.105], [-3.419, 11.321, -18.09], [-0.595, 7.105, -18.086], [-2.741, 8.679, -18.076], [-2.68, 4.158, -18.059], [-4.869, 5.659, -18.043], [2.394, 4.833, -16.801], [0.502, 2.071, -16.736], [-2.76, 6.44, -16.401], [-0.606, 9.312, -16.28], [-3.859, 9.397, -15.627], [0.316, 6.263, -15.618], [-1.504, 3.719, -15.528], [-5.923, 6.282, -15.469], [3.26, 6.594, -14.846], [-3.786, 5.076, -14.182], [-1.939, 7.827, -13.923], [-6.222, 8.882, -13.803], [0.037, 4.59, -13.462], [-3.404, 10.872, -13.51], [-3.119, 2.341, -13.5], [-4.161, 5.956, -11.577], [-6.155, 7.422, -11.478], [-2.037, 7.179, -11.405], [-8.211, 6.067, -11.389], [-0.001, 5.745, -11.297], [2.006, 7.201, -11.288], [-4.166, 4.589, -9.456], [-4.138, 10.537, -9.36], [-0.006, 4.455, -9.237], [-2.091, 8.904, -9.392], [-6.161, 8.875, -9.326], [-2.135, 2.952, -9.283], [-4.15, 5.897, -7.303], [-0.012, 5.901, -7.252], [-4.137, 11.826, -7.257], [-2.08, 7.273, -7.316], [-6.206, 7.258, -7.266], [2.067, 7.233, -7.24], [-4.156, 4.554, -5.194], [-4.156, 10.455, -5.194], [0.0, 4.554, -5.194], [-2.078, 8.852, -5.194], [2.078, 2.951, -5.194], [-2.078, 2.951, -5.194], [-4.156, 5.901, -3.117], [-2.078, 7.249, -3.117], [4.156, 5.901, -3.117], [-6.233, 7.249, -3.117], [0.0, 5.901, -3.117], [2.078, 7.249, -3.117], [-4.156, 4.554, -1.039], [-4.156, 10.455, -1.039], [0.0, 4.554, -1.039], [-2.078, 8.852, -1.039], [2.078, 2.951, -1.039], [-2.078, 2.951, -1.039], [-4.156, 5.901, 1.039], [-2.078, 7.249, 1.039], [4.156, 5.901, 1.039], [-6.233, 7.249, 1.039], [0.0, 5.901, 1.039], [2.078, 7.249, 1.039], [-4.156, 4.554, 3.117], [-4.156, 10.455, 3.117], [0.0, 4.554, 3.117], [-2.078, 8.852, 3.117], [-6.233, 8.852, 3.117], [-2.078, 2.951, 3.117], [-4.156, 5.901, 5.194], [-2.078, 7.249, 5.194], [4.156, 5.901, 5.194], [-6.233, 7.249, 5.194], [0.0, 5.901, 5.194], [2.078, 7.249, 5.194], [-4.002, 4.437, 7.185], [-4.134, 10.457, 7.192], [-0.094, 4.62, 7.318], [-2.027, 8.881, 7.3], [-6.301, 8.972, 7.219], [-1.862, 2.564, 7.619], [-4.43, 6.068, 8.997], [3.631, 6.256, 8.943], [-2.274, 7.282, 9.512], [-0.253, 5.761, 9.563], [-6.669, 7.385, 9.476], [-5.788, 10.296, 10.156], [-4.462, 4.306, 10.563], [1.091, 7.151, 11.194], [-3.885, 8.781, 11.245], [-0.943, 4.12, 11.223], [-6.32, 5.817, 11.572], [-7.057, 8.816, 12.201], [-2.946, 5.759, 12.204], [-5.202, 11.566, 12.366], [-1.032, 8.504, 12.278], [-2.034, 2.736, 13.162], [0.091, 5.692, 13.26], [-5.031, 7.266, 13.423], [-3.062, 10.087, 13.543], [-7.545, 6.713, 14.775], [-2.072, 5.001, 14.85], [0.135, 3.438, 14.847], [2.212, 6.403, 14.896], [-4.765, 4.727, 14.819], [0.012, 7.976, 14.874], [-5.483, 9.649, 14.868], [-2.677, 7.649, 14.879], [-5.146, 7.161, 16.16], [-3.035, 10.16, 16.182], [0.063, 5.708, 16.576], [-2.005, 2.761, 16.546], [-3.065, 5.679, 17.375], [-0.95, 8.69, 17.38], [-7.215, 8.642, 17.373], [-5.109, 11.626, 17.392], [-4.085, 8.654, 18.182], [-6.158, 5.71, 18.231], [-0.974, 4.228, 18.59], [1.112, 7.192, 18.589], [-6.214, 7.968, 19.908], [-4.142, 10.913, 19.918], [-4.027, 6.407, 19.916], [-1.952, 9.35, 19.919], [1.466, 4.719, 19.91], [-0.609, 1.767, 19.925], [-1.321, 6.699, 19.92], [-3.407, 3.751, 19.93], [-0.963, 4.238, 21.26], [1.108, 7.177, 21.258], [-4.09, 8.662, 21.622], [-6.163, 5.707, 21.634], [-7.192, 8.678, 22.433], [-5.138, 11.596, 22.45], [-3.032, 5.723, 22.442], [-0.974, 8.641, 22.456], [0.086, 5.7, 23.312], [-2.018, 2.767, 23.295], [-5.12, 7.188, 23.652], [-3.046, 10.126, 23.661]]}}], "notes_on_the_results": {"notes": ["the search could add or remove atoms at the chemical potentials given, as if from a reservoir, and the interface energy includes what that gained; had the two crystals been their only source, with pure elements left over or the alloy's proportions shifted, the same cells would give 1.47 J/m², or less if those elements reacted in turn"]}, "run_times": ["structure search with the learned potential PET-MAD (142 atoms): 1,110 s on 16 vCPUs (AMD EPYC).", "r²SCAN relaxation in our DFT code (142 atoms): 351 s on 16 vCPUs (AMD EPYC).", "r²SCAN single point in our DFT code (142 atoms): 403 s on 60 vCPUs (AMD EPYC)."]}